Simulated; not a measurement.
{"formula": "SrAgTe2Se4", "space_group": "I-42m", "property": "plasma frequency and Fermi velocity", "method": {"name": "r²SCAN+rVV10", "program": "The DFT code and BoltzTraP2 26.3.1", "known_error": "In our tests on 28 metals, its plasma frequencies missed the measured ones by 13% in the median and were mostly too high, most of all in the magnets Fe and FeSn, at 1.7 and 2.6 times the measured."}, "notes": ["BoltzTraP2 interpolated the bands from 4531 irreducible k-points. The sums over the Fermi surface are at 300 K, without spin–orbit coupling. The plasma frequency is Drude's, unscreened. All electrons are taken to have one mean free path λ, which isn't calculated. Correlations that make electrons heavier are left out."], "structure": {"cell": {"a": 7.566, "c": 7.475}, "sites": [["Ag", "2a", 0, 0, 0], ["Sr", "2b", 0, 0, 0.5], ["Te", "4d", 0, 0.5, 0.25], ["Se", "8i", 0.2118, 0.2118, 0.1855]], "relaxed_in": "r²SCAN+rVV10", "starting_structure": "a calculated one from the Alexandria database"}, "values": {"plasma_frequency_eV": 3.12, "rms_fermi_velocity_1e5_m_per_s": 5.95, "resistivity_times_mean_free_path_1e-16_ohm_m2": 31.7, "lowest_plasma_frequency_eV": 2.99, "highest_plasma_frequency_eV": 3.19, "resistivity_times_mean_free_path_along_best_axis_1e-16_ohm_m2": 31.4, "resistivity_times_mean_free_path_along_worst_axis_1e-16_ohm_m2": 31.9}, "ground_state": {"method": "r²SCAN+rVV10", "program": "dft", "energy_above_hull_meV_per_atom": 87, "magnetic_order": "none"}, "notes_on_the_results": {"notes": ["The plasma frequency is 3.19 eV in the ab plane and 2.99 along c, with a root mean square of 3.12. On their own k-mesh, these sums have 0.28 states per eV and atom at the Fermi level.", "The resistivity times λ is 31.9 × 10⁻¹⁶ Ω m² in the ab plane and 31.4 along c, with a harmonic mean of 31.7."]}, "run_times": {"this_property": ["r²SCAN+rVV10 single point with band energies (8 atoms, 6×6×6 k-mesh, bands at 40 k-points): 25 s on 4 vCPUs (AMD EPYC).", "r²SCAN+rVV10 single point with band energies, 12 runs (8 atoms, 6×6×6 k-mesh): from 12 s (bands at 102 k-points) to 75 s (bands at 1,510 k-points) on 16 vCPUs (AMD EPYC), summing to 7.9 min.", "BoltzTraP2, band interpolation and Boltzmann transport, 5 runs (8 atoms, 5 bands): from 7 s (102 irreducible k-points) to 19 s (1,503 irreducible k-points) on 4 vCPUs (Intel Xeon), summing to 51 s.", "BoltzTraP2, band interpolation and Boltzmann transport (8 atoms, 5 bands, 4,531 irreducible k-points): 1.8 min on 32 vCPUs (AMD EPYC).", "Together these used 3.1 vCPU-hours."]}}